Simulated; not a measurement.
{"formula": "Sc2Te3", "space_group": "Fddd", "property": "infrared spectrum", "method": {"name": "r²SCAN+rVV10, from the harmonic vibrations at Γ and the Born charges, with the response to a field in r²SCAN", "program": "dft", "known_error": "In our tests of r²SCAN on 200 measured infrared and Raman lines of 41 crystals, half of the frequencies were within 1.6% and nine in ten within 7%, soft ones worst, but no intensity was compared with a measurement."}, "notes": ["By symmetry, the optical modes are 6Ag + 7B1g + 9B2g + 8B3g, seen in Raman spectra alone; 6B1u + 8B2u + 7B3u, seen in infrared spectra alone; and 6Au, seen in neither.", "The lines are at their harmonic, transverse frequencies. Stability away from Γ wasn't calculated. Only some are described one by one, mostly the strongest. Intensities are areas, averaged over directions and for a mole of the formula as it's written. A relative one has the largest as 100, and is null where symmetry forbids the line. Brackets give the direction of the field that is absorbed. Only the main shares of the kinetic energy are given. A line with no motion named may still stretch bonds.", "The remaining notes are on the crystal's structure and ground state.", "With spin–orbit coupling a gap in r²SCAN+rVV10 is usually too narrow, so it needn't be nearer the real one than the gap without."], "caution": "Some of these results are doubtful; see the notes after them.", "structure": {"origin_choice": 2, "cell": {"a": 8.254, "b": 11.663, "c": 24.683}, "sites": [["Sc", "16g", 0.125, 0.125, 0.0429], ["Sc", "16g", 0.125, 0.125, 0.3746], ["Te", "16e", 0.378, 0.125, 0.125], ["Te", "32h", 0.1247, 0.375, 0.5419]], "relaxed_in": "r²SCAN+rVV10", "starting_structure": "a measured one from the Crystallography Open Database"}, "values": {"infrared_active_lines": 21, "strongest_line_cm-1": null}, "ground_state": {"method": "r²SCAN+rVV10", "program": "dft", "energy_above_hull_meV_per_atom": 0, "magnetic_order": "none"}, "notes_on_the_results": {"notes": ["In r²SCAN+rVV10 the least direct gap is only 0.24 eV, which is too small for us to rely on the response to a field. So the spectrum's numbers are only as calculated, and none but the number of lines counts as a value.", "Of the other modes, the infrared spectrum allows those at 57, 66, 76, 82, 94, 102, 108 and 112 cm⁻¹, and forbids those at 59, 66, 67, 74, 78, 79, 81, 81, 83, 87, 88, 92, 101, 105, 112 and 113 cm⁻¹. 23 more, from 115 to 251 cm⁻¹, aren't listed.", "The second strongest line, at 176 cm⁻¹, is 100% as strong as the strongest, so a small error could make them change places.", "The Born charges, as means over directions and each element's atoms, are 4.07 for Sc and −2.71 for Te.", "Spin–orbit coupling closes the gap in r²SCAN+rVV10, so these values, which leave it out, may be far off.", "The remaining notes are on the crystal's structure and ground state.", "In r²SCAN+rVV10, a gap as narrow as this crystal's is often half the real one, or less."]}, "run_times": {"this_property": ["r²SCAN+rVV10 finite-difference Γ-point phonons with their ground state (20 atoms, 96 k-points): 13 min on 16 vCPUs (AMD EPYC).", "r²SCAN DFPT permittivity and Born charges with their ground state, 2 runs (20 atoms): 9.6 min (96 k-points, 384-point k-mesh for the field's response in a reduced basis) and 36 min (252 k-points, 960-point k-mesh for the field's response in a reduced basis) on 32 vCPUs (AMD EPYC).", "Together these used 28 vCPU-hours."]}}